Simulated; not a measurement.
{"formula": "AuGeSiP3", "space_group": "Cm", "property": "Seebeck coefficient against doping and temperature", "of": {"carriers": "electrons"}, "method": {"name": "Boltzmann equation at a constant relaxation time, on HSE06's bands with spin–orbit coupling, as our own script fitted them to its levels and r²SCAN's", "program": "The DFT code and BoltzTraP2 26.3.1", "known_error": "In our tests on five undoped semimetals at 300 K, it had the wrong sign in two, and missed the measured coefficients by 8 to 79 μV/K, while it gave another, Fe₂VAl, a false gap of about 1 eV. In later tests with the DFT code on ScAs and WSi₂, whose bands overlap by over 1 eV, it had the right signs, and missed their small coefficients by up to 7 μV/K. Our only test on a doped crystal whose bands overlap by over 0.1 eV in r²SCAN was Cu₃SbSe₄, which is really a semiconductor, and there it missed measured coefficients by up to 370 μV/K."}, "notes": ["BoltzTraP2 interpolated the bands from 496 k-points that symmetry leaves distinct, and misses further points near the edges by about 6 meV.", "Each mass is that of one parabolic band with as many electrons and the same conductivity or Seebeck coefficient. Those are of the electrons alone, and count the undoped crystal's own among them.", "While one sign of carrier conducts, the coefficient depends on how the relaxation time changes with energy, and not on its length. The second set of values has scattering in proportion to the density of states, which in doped crystals missed measurements by more, nearly always falling short, and sometimes had the wrong sign.", "Doping only moves the Fermi level in the static crystal's bands, which is crude at 10²¹ per cm³. Phonon drag and polarons are left out, and whether the crystal can be so doped or so heated isn't calculated."], "caution": "Some of these results are doubtful; see the notes after them.", "structure": {"cell": {"a": 12.633, "b": 3.796, "c": 5.508, "beta": 115.67}, "sites": [["Au", "2a", 0, 0, 0], ["Ge", "2a", 0.3338, 0, 0.3345], ["Si", "2a", 0.664, 0, 0.6634], ["P", "2a", 0.17, 0, 0.9095], ["P", "2a", 0.5036, 0, 0.2789], ["P", "2a", 0.8255, 0, 0.5839]], "relaxed_in": "r²SCAN", "starting_structure": "a calculated one from the Open Quantum Materials Database"}, "values": {"net_doping_per_cm3": [1e+18, 1e+19, 1e+20, 1e+21], "seebeck_coefficient_microvolt_per_K": {"300 K": [-38, -102, -116, -39], "600 K": [-43, -64, -161, -75], "900 K": [-50, -59, -128, -104]}, "seebeck_coefficient_with_scattering_by_density_of_states_microvolt_per_K": {"300 K": [-66, -62, -20, -32], "600 K": [-20, -26, -53, -55], "900 K": [1, -3, -40, -68]}, "seebeck_coefficient_by_axis_microvolt_per_K": {"best conducting": {"300 K": [-25, -98, -127, -40], "600 K": [-49, -71, -173, -76], "900 K": [-61, -70, -139, -104]}, "second": {"300 K": [-111, -136, -80, -28], "600 K": [-46, -72, -126, -54], "900 K": [11, -2, -94, -87]}, "third": {"300 K": [24, -40, -90, -43], "600 K": [14, 16, -88, -80], "900 K": [-36, -34, -47, -123]}}, "conductivity_over_relaxation_time_1e18_per_ohm_m_s": {"300 K": [1.5, 1.8, 8.7, 71], "600 K": [5.6, 5.7, 9.6, 70], "900 K": [12, 12, 14, 69]}, "conductivity_over_relaxation_time_by_axis_1e18_per_ohm_m_s": {"best conducting": {"300 K": [3.3, 3.8, 19, 190], "600 K": [13, 13, 23, 180], "900 K": [28, 28, 34, 180]}, "second": {"300 K": [0.93, 1.2, 5.2, 19], "600 K": [2.5, 2.6, 4.4, 18], "900 K": [4.6, 4.6, 5.2, 18]}, "third": {"300 K": [0.41, 0.44, 1.6, 8.8], "600 K": [1.4, 1.4, 1.7, 9.2], "900 K": [2.5, 2.5, 2.7, 9.9]}}, "undoped_seebeck_coefficient_microvolt_per_K": {"300 K": -30, "600 K": -41, "900 K": -49}, "undoped_seebeck_coefficient_with_scattering_by_density_of_states_microvolt_per_K": {"300 K": -66, "600 K": -19, "900 K": 2}, "undoped_seebeck_coefficient_by_axis_microvolt_per_K": {"best conducting": {"300 K": -16, "600 K": -46, "900 K": -60}, "second": {"300 K": -106, "600 K": -43, "900 K": 12}, "third": {"300 K": 29, "600 K": 14, "900 K": -36}}, "undoped_conductivity_over_relaxation_time_1e18_per_ohm_m_s": {"300 K": 1.5, "600 K": 5.6, "900 K": 12}, "undoped_conductivity_over_relaxation_time_by_axis_1e18_per_ohm_m_s": {"best conducting": {"300 K": 3.2, "600 K": 13, "900 K": 28}, "second": {"300 K": 0.91, "600 K": 2.5, "900 K": 4.6}, "third": {"300 K": 0.41, "600 K": 1.4, "900 K": 2.5}}, "undoped_carriers_of_each_sign_per_cm3": {"300 K": 9.7e+18, "600 K": 3.9e+19, "900 K": 8.5e+19}, "fermi_level_above_the_conduction_band_bottom_eV": {"300 K": [0.03, 0.05, 0.14, 0.34], "600 K": [0.04, 0.04, 0.11, 0.34], "900 K": [0.03, 0.03, 0.08, 0.33]}, "conductivity_mass_in_electron_masses": {"300 K": [0.27, 0.28, 0.33, 0.4], "600 K": [0.33, 0.33, 0.35, 0.4], "900 K": [0.37, 0.37, 0.37, 0.41]}, "seebeck_mass_in_electron_masses": {"300 K": [0.5, 0.53, 0.94, 1.3], "600 K": [0.97, 0.98, 1.1, 1.3], "900 K": [1.2, 1.2, 1.2, 1.3]}, "highest_power_factor_over_relaxation_time_1e10_W_per_m_K2_s": {"300 K": 18, "600 K": 48, "900 K": 77}, "doping_at_that_power_factor_per_cm3": {"300 K": 4e+20, "600 K": 5e+20, "900 K": 7e+20}, "seebeck_coefficient_at_that_power_factor_microvolt_per_K": {"300 K": -81, "600 K": -118, "900 K": -124}, "with_a_coefficient_of_at_least_100_microvolt_per_K": {"highest_power_factor_over_relaxation_time_1e10_W_per_m_K2_s": {"300 K": 16}, "doping_at_that_power_factor_per_cm3": {"300 K": 2e+20}, "seebeck_coefficient_at_that_power_factor_microvolt_per_K": {"300 K": -100}}, "gap_of_these_bands_eV": 0.0}, "ground_state": {"method": "r²SCAN", "program": "dft", "energy_above_hull_meV_per_atom": 61, "magnetic_order": "none"}, "notes_on_the_results": {"notes": ["The bands are r²SCAN's, corrected by a fit to HSE06's own levels at 86 k-points. Near the edges the fit misses a point that is left out of it by about 14 meV, on average.", "The bands have next to no gap or overlap, against an overlap of 0.19 eV in r²SCAN with spin–orbit coupling. A narrow gap or an overlap can change much with the method, and these results with it.", "Within 0.3 eV of their bottom, the conduction bands have minima at a point near k = (1.26, 0, −0.33) (2 valleys, in one spin–orbit branch), at a point near k = (1.26, 0, −0.31) (2 valleys, in one spin–orbit branch, 0.07 eV higher), at Γ (one valley, 0.19 eV higher) and at a point near k = (0.72, 0, 0.26) (2 valleys, 0.27 eV higher). Here k is in the reciprocal axes of the conventional cell. Near the valence band's top the fit misses one of HSE06's own levels by 38 meV. Near the conduction band's bottom the fit misses one of HSE06's own levels by 28 meV, so a valley there may be only the fit's, and the electrons' masses and coefficients may be well off. Valleys with a barrier of under 15 meV between them count as one. Where the coupling parts the spins, a valley that is named for a point may lie beside it.", "If the real crystal has a gap, even HSE06 may leave it too narrow or closed, since the structure was relaxed without one, which can move the bonds that set it.", "The undoped crystal's own electrons and holes change the coefficient by 10 μV/K or more up to 10¹⁹ per cm³ at 300 K, up to 10²⁰ at 600 K and up to 10²⁰ at 900 K, and the second set's often at heavier doping and lower temperature too. Those values hang on the gap, and on giving electrons and holes the same relaxation time.", "The undoped values hang on the gap, and the coefficient above all on the assumption that electrons and holes have the same relaxation time. At 900 K the two sets disagree even in its sign, so the bands alone don't settle it.", "The values without an axis are for grains of all orientations side by side. In so low a symmetry the axes are the conductivity's principal ones, which are found anew at each doping and temperature. It can conduct under 5% as well along the third as it does at best, so the coefficient there is of little use, and a few carriers of the other sign can set it.", "The highest power factor is sought among the dopings of 10¹⁷ to 10²¹ per cm³ that give the coefficient the carriers' own sign, and leave the Fermi level within 0.5 eV of the gap. At 300 K its coefficient is under 100 μV/K in size, so the carriers' own conduction of heat would leave a poor thermoelectric.", "The remaining notes are on the crystal's structure and ground state.", "The ground state's bands, in r²SCAN, touch or overlap only slightly, and that functional can close a real gap."]}, "run_times": {"this_property": ["r²SCAN+SOC single point with band energies, 7 runs (6 atoms, 432 k-points): from 9 s (bands at 25 k-points) to 39 s (bands at 120 k-points) on 16 vCPUs, summing to 2.9 min.", "Gaussian-process model of a hybrid's correction to the bands, 4 runs: 2 s each on 4 vCPUs (AMD EPYC), summing to 8 s.", "HSE06+SOC single point with band energies, 3 runs (6 atoms, 72 k-points, light settings): from 64 s (bands at 19 k-points) to 1.8 min (bands at 23 k-points) on 16 vCPUs (Intel Xeon), summing to 4.3 min.", "BoltzTraP2, band interpolation and Boltzmann transport (6 atoms, 8 bands, 496 irreducible k-points): 7 s on 4 vCPUs (AMD EPYC).", "BoltzTraP2, band interpolation and search for valleys (6 atoms, 8 bands, 496 irreducible k-points): 6 s on 4 vCPUs (AMD EPYC).", "Together these used 2.0 vCPU-hours."]}}